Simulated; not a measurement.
{"material": "monolayer antimonene on Ru(11-20)", "family": "contacts to monolayer semiconductors", "design": {"channel": "antimonene", "contact": "Ru", "face": "(11-20)"}, "system": "monolayer antimonene on Ru(11-20)", "channel": "antimonene", "contact": "Ru", "contact_structure": "hcp", "contact_face": "(11-20)", "method": "One unstrained sheet on a slab of the contact, relaxed in r²SCAN+rVV10 by our DFT code, with 0.1 eV of Gaussian smearing, from a structure that the learned potential PET-MAD had chosen and relaxed. The free sheet's HSE06 band edges, with spin–orbit shifts from r²SCAN in VASP, are placed by the electrostatic potential at the sheet's innermost atoms. The values are the cells' weighted mean.", "check_against_measurements": {"summary": "Against published spectra of 18 monolayers on clean conductors (such as those of Bruix et al.), hole barriers were 0.20 eV off (root mean square, and 0.64 at worst), and the change from one channel to another 0.13 eV off, while three monolayer transistors' electron barriers (Xing et al. and Liu et al.) were 0.16 to 0.63 eV under the calculated ones. The change from one contact to another is much less sure: in those spectra it was 0.23 eV off, no better than predicting no change (0.20), and in devices, mostly of thicker flakes that were calculated as one sheet, it was 0.34 eV off against 0.42, a gain that rests on one laboratory's series, with only 5 of 14 large calculated changes measured at half their size or more. One more measured contact gave no result, as its relaxation didn't settle. A later comparison, with one spectrum each of MoSSe, WSSe, PtTe₂, phosphorene, arsenene and PbI₂ (such as that of Sakano et al.), was worse: their hole barriers were 0.38 eV off (0.73 for phosphorene), and a change of channel 0.41 eV, against 0.73 for predicting none. Beyond those, only the dichalcogenides of Mo and W, PtSe₂, InSe and GaSe were compared. The other properties, the metallic compounds and most of the other contacts weren't.", "properties": {"electron barrier": {"bar": "missed, with an error of 0.23 eV in a change of contact in spectra, against 0.20 for predicting no change, though it met the bar in devices and, over all the spectra, for a change of channel", "least_change_taken_as_resolved": "0.45 eV"}, "hole barrier": {"bar": "missed, with an error of 0.23 eV in a change of contact in spectra, against 0.20 for predicting no change, though it met the bar in devices and, over all the spectra, for a change of channel", "least_change_taken_as_resolved": "0.45 eV"}}, "failed": {"a barrier's change between two contacts, against spectra": "an error in a change of 0.23 eV, against a bar of 0.40 and 0.20 for predicting no change, though it beat that against devices"}}, "limits": "This is an ideal, clean and static contact to an undoped sheet, unlike a metal that is evaporated straight onto one. The free sheet's edges are moved rigidly, which leaves out the contact's screening of the gap and the mixing of their states. Barriers read from transistors can be far lower. Only pure Fe, Co and Ni have spin, and no charge density wave is looked for, though a contact's free top layer can relax into one. The sheet can shift one thin slab's work function by up to about 0.3 eV.", "caution": "Some of these results are doubtful; see the notes after them.", "definitions": "The electron barrier is the sheet's conduction edge less the Fermi level, and the hole barrier the Fermi level less its valence edge. The spacing is between the two facing planes of atoms. The work of separation parts the two without letting either relax.", "free_sheet": {"structure": "buckled honeycomb", "lattice_A": [4.071, 4.071], "ionisation_energy_eV": 4.9, "electron_affinity_eV": 3.431}, "values": {"electron_barrier_eV": 1.002, "hole_barrier_eV": 0.467, "work_function_of_slab_underside_eV": 4.471, "vacuum_level_change_on_adding_sheet_eV": -0.232, "rigid_work_of_separation_J_per_m2": 4.491, "spacing_between_outer_planes_A": 1.66}, "cells": [{"contact_thickness": "6 planes", "contact_strains": [0.0064, -0.0428], "area_A2": 57.4, "weight": 0.5, "values": {"electron_barrier_eV": 1.011, "hole_barrier_eV": 0.458, "work_function_of_slab_underside_eV": 4.509, "vacuum_level_change_on_adding_sheet_eV": -0.241, "rigid_work_of_separation_J_per_m2": 4.33, "spacing_between_outer_planes_A": 1.664}, "largest_force_eV_per_A": 0.034, "structure_from_learned_potential": {"cell_A": [[4.071, 0.0, 0.0], [0.0, 14.101, 0.0], [0.0, 0.0, 25.175]], "symbols": ["Sb", "Sb", "Sb", "Sb", "Sb", "Sb", "Sb", "Sb", "Ru", "Ru", "Ru", "Ru", "Ru", "Ru", "Ru", "Ru", "Ru", "Ru", "Ru", "Ru", "Ru", "Ru", "Ru", "Ru", "Ru", "Ru", "Ru", "Ru", "Ru", "Ru", "Ru", "Ru", "Ru", "Ru", "Ru", "Ru", "Ru", "Ru", "Ru", "Ru", "Ru", "Ru", "Ru", "Ru"], "positions_A": [[2.047, 4.101, 15.312], [6.159, 4.653, 18.175], [4.098, 7.105, 15.254], [8.195, 6.638, 18.136], [2.976, 10.063, 16.099], [4.98, 11.59, 17.484], [6.014, 13.149, 15.202], [8.124, 15.772, 15.75], [0.031, 9.307, 13.745], [0.011, 4.661, 13.755], [-0.046, -0.025, 13.751], [2.065, 10.988, 13.724], [2.054, 6.357, 13.76], [2.011, 1.76, 13.902], [0.003, 11.731, 12.362], [0.011, 7.049, 12.316], [-0.006, 2.342, 12.361], [2.019, 13.297, 12.328], [2.046, 8.617, 12.327], [2.038, 3.919, 12.317], [0.0, 14.101, 11.001], [0.0, 9.401, 11.001], [0.0, 4.7, 11.001], [2.035, 1.567, 11.001], [2.035, 10.968, 11.001], [2.035, 6.267, 11.001], [0.0, 2.35, 9.639], [0.0, 11.751, 9.639], [0.0, 7.05, 9.639], [2.035, 3.917, 9.639], [2.035, 13.318, 9.639], [2.035, 8.617, 9.639], [0.0, 4.7, 8.279], [0.0, 14.101, 8.279], [0.0, 9.401, 8.279], [2.035, 6.267, 8.279], [2.035, 1.567, 8.279], [2.035, 10.968, 8.279], [0.0, 7.05, 7.0], [0.0, 2.35, 7.0], [0.0, 11.751, 7.0], [2.035, 8.617, 7.0], [2.035, 3.917, 7.0], [2.035, 13.318, 7.0]]}, "structure_after_dft": {"cell_A": [[4.071, 0.0, 0.0], [0.0, 14.101, 0.0], [0.0, 0.0, 25.175]], "symbols": ["Sb", "Sb", "Sb", "Sb", "Sb", "Sb", "Sb", "Sb", "Ru", "Ru", "Ru", "Ru", "Ru", "Ru", "Ru", "Ru", "Ru", "Ru", "Ru", "Ru", "Ru", "Ru", "Ru", "Ru", "Ru", "Ru", "Ru", "Ru", "Ru", "Ru", "Ru", "Ru", "Ru", "Ru", "Ru", "Ru", "Ru", "Ru", "Ru", "Ru", "Ru", "Ru", "Ru", "Ru"], "positions_A": [[2.053, 4.117, 15.298], [6.114, 4.629, 18.156], [4.102, 7.08, 15.222], [8.148, 6.605, 18.107], [3.117, 10.172, 16.16], [5.086, 11.807, 17.462], [6.008, 13.16, 15.105], [8.107, 15.767, 15.753], [0.047, 9.281, 13.787], [0.015, 4.64, 13.754], [-0.061, 0.02, 13.73], [2.097, 10.944, 13.743], [2.056, 6.332, 13.757], [1.992, 1.808, 13.92], [0.002, 11.74, 12.39], [0.016, 7.064, 12.317], [-0.011, 2.361, 12.34], [2.01, 13.288, 12.322], [2.054, 8.609, 12.332], [2.037, 3.911, 12.321], [0.0, 14.101, 11.02], [0.0, 9.401, 11.02], [0.0, 4.7, 11.02], [2.035, 1.567, 11.02], [2.035, 10.968, 11.02], [2.035, 6.267, 11.02], [0.0, 2.35, 9.648], [0.0, 11.751, 9.648], [0.0, 7.05, 9.648], [2.035, 3.917, 9.648], [2.035, 13.318, 9.648], [2.035, 8.617, 9.648], [0.0, 4.7, 8.285], [0.0, 14.101, 8.285], [0.0, 9.401, 8.285], [2.035, 6.267, 8.285], [2.035, 1.567, 8.285], [2.035, 10.968, 8.285], [0.0, 7.05, 6.976], [0.0, 2.35, 6.976], [0.0, 11.751, 6.976], [2.035, 8.617, 6.976], [2.035, 3.917, 6.976], [2.035, 13.318, 6.976]]}}, {"contact_thickness": "7 planes", "contact_strains": [0.0064, -0.0428], "area_A2": 57.4, "weight": 0.5, "values": {"electron_barrier_eV": 0.993, "hole_barrier_eV": 0.476, "work_function_of_slab_underside_eV": 4.433, "vacuum_level_change_on_adding_sheet_eV": -0.222, "rigid_work_of_separation_J_per_m2": 4.651, "spacing_between_outer_planes_A": 1.655}, "largest_force_eV_per_A": 0.036, "structure_from_learned_potential": {"cell_A": [[4.071, 0.0, 0.0], [0.0, 14.101, 0.0], [0.0, 0.0, 26.553]], "symbols": ["Sb", "Sb", "Sb", "Sb", "Sb", "Sb", "Sb", "Sb", "Ru", "Ru", "Ru", "Ru", "Ru", "Ru", "Ru", "Ru", "Ru", "Ru", "Ru", "Ru", "Ru", "Ru", "Ru", "Ru", "Ru", "Ru", "Ru", "Ru", "Ru", "Ru", "Ru", "Ru", "Ru", "Ru", "Ru", "Ru", "Ru", "Ru", "Ru", "Ru", "Ru", "Ru", "Ru", "Ru", "Ru", "Ru", "Ru", "Ru", "Ru", "Ru"], "positions_A": [[2.047, 8.808, 16.688], [6.153, 9.353, 19.552], [4.103, 11.803, 16.629], [8.189, 11.337, 19.511], [2.985, 14.774, 17.472], [4.986, 16.302, 18.858], [6.01, 17.852, 16.568], [8.12, 20.471, 17.124], [0.012, 9.36, 15.13], [-0.05, 4.68, 15.121], [0.032, -0.103, 15.12], [2.057, 11.061, 15.133], [2.008, 6.474, 15.281], [2.07, 1.588, 15.097], [0.013, 11.748, 13.683], [-0.007, 7.041, 13.729], [0.003, 2.327, 13.732], [2.047, 13.319, 13.694], [2.038, 8.622, 13.683], [2.018, 3.895, 13.694], [0.0, 14.101, 12.368], [0.0, 9.401, 12.368], [0.0, 4.7, 12.368], [2.035, 1.567, 12.368], [2.035, 10.968, 12.368], [2.035, 6.267, 12.368], [0.0, 2.35, 11.011], [0.0, 11.751, 11.011], [0.0, 7.05, 11.011], [2.035, 3.917, 11.011], [2.035, 13.318, 11.011], [2.035, 8.617, 11.011], [0.0, 4.7, 9.634], [0.0, 14.101, 9.634], [0.0, 9.401, 9.634], [2.035, 6.267, 9.634], [2.035, 1.567, 9.634], [2.035, 10.968, 9.634], [0.0, 7.05, 8.276], [0.0, 2.35, 8.276], [0.0, 11.751, 8.276], [2.035, 8.617, 8.276], [2.035, 3.917, 8.276], [2.035, 13.318, 8.276], [0.0, 9.401, 7.0], [0.0, 4.7, 7.0], [0.0, 14.101, 7.0], [2.035, 10.968, 7.0], [2.035, 6.267, 7.0], [2.035, 1.567, 7.0]]}, "structure_after_dft": {"cell_A": [[4.071, 0.0, 0.0], [0.0, 14.101, 0.0], [0.0, 0.0, 26.553]], "symbols": ["Sb", "Sb", "Sb", "Sb", "Sb", "Sb", "Sb", "Sb", "Ru", "Ru", "Ru", "Ru", "Ru", "Ru", "Ru", "Ru", "Ru", "Ru", "Ru", "Ru", "Ru", "Ru", "Ru", "Ru", "Ru", "Ru", "Ru", "Ru", "Ru", "Ru", "Ru", "Ru", "Ru", "Ru", "Ru", "Ru", "Ru", "Ru", "Ru", "Ru", "Ru", "Ru", "Ru", "Ru", "Ru", "Ru", "Ru", "Ru", "Ru", "Ru"], "positions_A": [[2.037, 9.057, 16.935], [6.141, 9.694, 19.728], [4.116, 11.836, 16.458], [8.17, 11.656, 19.428], [3.185, 14.894, 17.503], [5.181, 16.503, 18.797], [6.019, 17.956, 16.458], [8.127, 20.616, 17.133], [0.003, 8.872, 15.309], [-0.057, 4.808, 15.104], [0.038, -0.051, 15.1], [2.062, 10.904, 15.111], [2.019, 6.825, 15.347], [2.094, 1.61, 15.133], [0.016, 11.77, 13.671], [-0.004, 7.026, 13.665], [-0.003, 2.353, 13.738], [2.056, 13.317, 13.712], [2.033, 8.639, 13.659], [2.014, 3.906, 13.688], [0.0, 14.101, 12.374], [0.0, 9.401, 12.374], [0.0, 4.7, 12.374], [2.035, 1.567, 12.374], [2.035, 10.968, 12.374], [2.035, 6.267, 12.374], [0.0, 2.35, 11.012], [0.0, 11.751, 11.012], [0.0, 7.05, 11.012], [2.035, 3.917, 11.012], [2.035, 13.318, 11.012], [2.035, 8.617, 11.012], [0.0, 4.7, 9.623], [0.0, 14.101, 9.623], [0.0, 9.401, 9.623], [2.035, 6.267, 9.623], [2.035, 1.567, 9.623], [2.035, 10.968, 9.623], [0.0, 7.05, 8.273], [0.0, 2.35, 8.273], [0.0, 11.751, 8.273], [2.035, 8.617, 8.273], [2.035, 3.917, 8.273], [2.035, 13.318, 8.273], [0.0, 9.401, 6.965], [0.0, 4.7, 6.965], [0.0, 14.101, 6.965], [2.035, 10.968, 6.965], [2.035, 6.267, 6.965], [2.035, 1.567, 6.965]]}}], "notes_on_the_results": {"notes": ["in the first cell, the atoms of the sheet's lowest plane lie from 1.32 to 2.38 Å over the contact's top plane, and the barriers are means over places that differ by up to 0.24 eV", "in the second cell, the contact's top atoms have rearranged, by up to 0.41 Å over the learned potential's relaxation and DFT's, while the slab's underside was held flat, so the barriers and the step in the vacuum level include any change that this makes in the contact", "in the second cell, the atoms of the sheet's lowest plane lie from 1.27 to 2.32 Å over the contact's top plane, and the barriers are means over places that differ by up to 0.44 eV", "a bond in the sheet has changed by over 10%, so the barriers only say where the free sheet's edges would lie"]}, "run_times": ["starting structure from the learned potential PET-MAD, 2 runs (44 to 50 atoms): 81 to 87 s each on 16 vCPUs (AMD EPYC).", "r²SCAN+rVV10 relaxation in our DFT code, 2 runs (44 to 50 atoms): 196 to 796 s each on 16 vCPUs (AMD EPYC).", "r²SCAN+rVV10 single point in our DFT code, 2 runs (44 to 50 atoms): 97 to 187 s each on 16 vCPUs (AMD EPYC, Intel Xeon).", "r²SCAN+rVV10 single points on the whole and its two parts in our DFT code, 2 runs (44 to 50 atoms): 97 to 249 s each on 16 vCPUs (AMD EPYC)."]}